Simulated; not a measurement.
{"formula": "BaAg2GeTe4", "space_group": "I222", "property": "relaxed structure and formation energy", "method": {"name": "r²SCAN+rVV10", "program": "dft", "known_error": "On compounds with a large volume per atom in our tests, it missed measured formation enthalpies by 0.06 eV per atom and volumes by 1.7% on average. Its competing phases and elements may have used any of our builds. Put on one zero, their energies agreed within 0.13 meV per atom in nine of ten, but about one magnetic run in fifty ended in another state."}, "notes": ["A learned potential took the relaxation's first steps, and DFT finished it. No distortion of lower symmetry was looked for, except any that an order of spins or orbitals brings, so the crystal may be unstable against one.", "The values with spin–orbit coupling rest on a further run, with no atom moved. All the others leave it out.", "The hull is built from a list of measured and predicted phases of these elements, in the same method. Most of those were relaxed by a learned potential and then loosely by DFT, which in a few left the potential's cell as it was.", "In our tests the cohesive energies of 22 transition metals missed by 0.4 eV per atom on average, and a compound carries its elements' errors in proportion.", "Our list of phases has no other structure of this formula, so none was compared.", "r²SCAN+rVV10 puts Cu's and Ag's filled d levels too high, so such a compound's gap is typically 0.6 to 1.1 eV too narrow, and can close."], "caution": "Some of these results are doubtful; see the notes after them.", "values": {"formation_energy_eV_per_atom": -0.592, "energy_above_hull_meV_per_atom": 18, "cohesive_energy_eV_per_atom": 3.42, "band_gap_eV": 0.0, "states_at_fermi_level_per_eV_per_atom": 0.05, "unenhanced_sommerfeld_coefficient_mJ_per_K2_per_mol_of_atoms": 0.11, "density_g_per_cm3": 6.08, "volume_Å3_per_atom": 31.96, "magnetic_order": "none", "formation_energy_with_spin_orbit_eV_per_atom": -0.587, "band_gap_with_spin_orbit_eV": 0.0, "states_at_fermi_level_with_spin_orbit_per_eV_per_atom": 0.04, "dimensions_of_bonding": 3, "is_polar": false, "nearest_neighbours_Å": {"Ge–Te": 2.59, "Ag–Te": 2.73, "Ba–Te": 3.59}, "neighbours": {"Ag": "4 Te (2 at 2.73 and 2 at 3.14 Å) and 1 Ag at 3.00 Å [AgTe₄, with angles of 89, 92, 127 and 178°]", "Ba": "8 Te (4 at 3.59 and 4 at 3.60 Å) [BaTe₈ triangular dodecahedron]", "Ge": "4 Te at 2.59 Å [GeTe₄ tetrahedron]", "Te": "1 Ge at 2.59 Å, 2 Ag at 2.73 and 3.14 Å and 2 Ba at 3.59 and 3.60 Å"}, "lowest_mixture_of_other_formulas": [{"formula": "Ag8GeTe6", "space_group": "Pna2_1", "share_of_atoms": 0.375, "formation_energy_eV_per_atom": -0.076, "structure_is_by_analogy": true}, {"formula": "Ba2Ge2Te5", "space_group": "Pna2_1", "share_of_atoms": 0.338, "formation_energy_eV_per_atom": -1.027, "structure_is_from": "the Materials Project"}, {"formula": "Ba4Ag4Ge2Te9", "space_group": "Pbam", "share_of_atoms": 0.237, "formation_energy_eV_per_atom": -0.988, "structure_is_by_analogy": true}, {"formula": "Te", "share_of_atoms": 0.05}], "energy_above_that_mixture_meV_per_atom": 18}, "structure": {"cell": {"a": 7.521, "b": 7.813, "c": 8.703}, "sites": [["Ag", "4i", 0, 0, 0.3278], ["Ba", "2b", 0.5, 0, 0], ["Ge", "2d", 0, 0.5, 0], ["Te", "8k", 0.1993, 0.3043, 0.1678]], "relaxed_in": "r²SCAN+rVV10", "before_relaxation": {"source": "a calculated one, made by putting other elements into a structure from the Materials Project or the Crystallography Open Database and relaxing it with the learned potential PET-OMat", "space_group": "I222", "cell": {"a": 7.53, "b": 7.954, "c": 8.957}, "sites": [["Ag", "4i", 0, 0, 0.3299], ["Ba", "2b", 0.5, 0, 0], ["Ge", "2d", 0, 0.5, 0], ["Te", "8k", 0.2004, 0.307, 0.1699]]}}, "notes_on_the_results": {"notes": ["The states at the Fermi level are averaged over about 0.1 eV. Its bands overlap so little that this average may be what gives it most of them, so they and the Sommerfeld coefficient are only rough.", "Through its 4 Te, Ag shares edges with 4 Ba, and corners with 4 Ag (Ag–Te–Ag 144°) and 4 Ge. Through its 8 Te, Ba shares edges with 8 Ag and 2 Ge, and corners with 8 Ba and 4 Ge. Through its 4 Te, Ge shares edges with 2 Ba, and corners with 8 Ag and 4 Ba.", "The formation energy is relative to fcc Ag, bcc Ba, diamond Ge and trigonal Te.", "The relaxed crystal is itself among the listed phases, one from OQMD.", "No lower state came from starting with parallel spins.", "It has no gap, as the valence and conduction bands overlap, by at least 0.07 eV.", "With spin–orbit coupling it has no gap, as the valence and conduction bands touch. Without it there is none, as they overlap by at least 0.07 eV."]}, "run_times": {"relaxation_and_ground_state": ["r²SCAN+rVV10 single point (8 atoms, 45 k-points, spin-polarised): 12 s on 16 vCPUs (AMD EPYC).", "r²SCAN+rVV10 single point, 5 runs (8 atoms): from 9 s (5×5×5 k-mesh, light settings) to 34 s (7×7×7 k-mesh) on 4 vCPUs, summing to 1.8 min.", "r²SCAN+rVV10 relaxation (8 atoms, 192 k-points, 6 steps): 37 s on 4 vCPUs (Intel Xeon 6975P-C).", "r²SCAN+rVV10 single point with band energies, 5 runs (8 atoms, 96 k-points): from 13 s (bands at 43 k-points) to 1.9 min (bands at 481 k-points) on 4 vCPUs, summing to 3.3 min.", "r²SCAN+rVV10 single point with density of states (8 atoms, 96 k-points, 768-point k-mesh for the density of states): 77 s on 4 vCPUs (Intel Xeon 6975P-C).", "r²SCAN+rVV10+SOC single point with density of states (8 atoms, 96 k-points, 768-point k-mesh for the density of states): 2.6 min on 16 vCPUs (AMD EPYC).", "r²SCAN+rVV10+SOC single point with band energies (8 atoms, 96 k-points, bands at 13 k-points): 39 s on 4 vCPUs (Intel Xeon 6975P-C).", "Together these used 76 vCPU-minutes."]}}